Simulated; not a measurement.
{"fragment": "B", "formula": "B", "face": "δ-Ni₂Si(100)", "about": "Part of a survey of atoms and small clusters of C, B, Si and P, some with N or O, which a precursor or co-reactant might leave in the thermal atomic layer deposition of Ni2Si on itself. The slab was cut from the crystal at rev-vdW-DF2's lattice (a = 5.016, b = 3.715, c = 7.040 Å), and is 6.9 Å thick, with its lowest 44% of atoms held and Ni outermost. In rev-vdW-DF2 it had the lowest surface energy, by only 1 to 3%, of 57 endings of 9 low-index faces that aren't polar, each in its smallest cell, at chemical potentials midway between those of the film's equilibria with its two neighbouring solids. In rev-vdW-DF2's tests of this slab with Cl, CO and an adatom, a finer k-mesh than the energies' moved an energy of adsorption by up to 0.007 eV (0.5%), a wider cell (where the site was the same) by 0.009 eV (0.7%), and more held layers by 0.07 eV (5.0%), where the percentages are of those energies' mean size. The film is taken to be this form of the crystal, though it may grow in another, or be amorphous.", "method": "Plane-wave PAW DFT. rev-vdW-DF2 made the structures and vibrations, from starts that learned potentials proposed, and r²SCAN+rVV10, optB88-vdW and RPBE are single points on those structures. optB88-vdW is close kin to rev-vdW-DF2, so their agreement shows little, and RPBE has no dispersion, so it binds large fragments too weakly. A star marks what is adsorbed. Each fragment is alone in its cell on a clean face, where a film that grows is crowded and rough. Energies are electronic, with no zero-point energy unless they say so. The slab is Ni48Si24, with its lowest 32 atoms held, in a cell of 1.05 nm² by 20 Å, with a dipole correction. Its k-mesh is 2×2 shifted for structures and 3×3 for energies, which are extrapolated from a Gaussian smearing of 0.2 eV. Each energy had a search for lower electronic states. rev-vdW-DF2's also tested for a magnet, and the other methods have spin only where it found one. Free molecules and solids were relaxed in rev-vdW-DF2 too, in cells and meshes of their own, and each method has one cutoff for them and the slab. Atoms count as bonded within 1.22 times the sum of their covalent radii plus 0.1 Å, and hollows of different stacking aren't told apart. Wavenumbers are with the slab held still, so by the reduced mass the stretch of a bond to one of its atoms is too low, by up to about half where that atom is much the lighter.", "search": "The learned potential PET-MAD relaxed 32 starts, which were made by docking it at random sites. Another learned potential relaxed 48 more starts. DFT relaxed 3 of the proposed structures.", "known_errors": ["Against 9 binding energies of H, O and small molecules on Ru, Rh and Ir, derived from measurements, the mean absolute error was 0.33 eV (29% of the mean size) in rev-vdW-DF2, 0.49 (43%) in r²SCAN+rVV10, 0.33 (29%) in optB88-vdW and 0.29 (25%) in RPBE. In rev-vdW-DF2, all of them were too strong. RPBE's error is mostly that of NH₃ and two alkanes, which it binds too weakly or not at all. In rev-vdW-DF2, 7 differences between them of over 0.2 eV (0.61 on average) were 25% off, and 100% had the right sign. So rev-vdW-DF2 missed our pass mark (0.2 eV and 25%, with differences under 50% off and 85% right in sign). Trends between faces are barely tested. No measured case had a halogen, a precursor or a large ligand, or was on Mo or a compound.", "No measured case had B, Si, P, a bare cluster or a C–C scission, and the error in an energy of formation grows with each atom.", "A random 75 early fragments were searched again, about three times as hard and from another seed. In rev-vdW-DF2 that found a state over 0.1 eV lower (3% of a mean formation energy) in 6 of them, by at most 0.8 eV. The larger ones among them had had about 50 to 65 starts on PET-MAD, where later ones have 112."], "formation_energy_eV": {"reaction": "BH3(g) → B* + 1.5 H2(g)", "rev-vdW-DF2": -0.43, "r²SCAN+rVV10": -0.47, "optB88-vdW": -0.31, "RPBE": -0.26, "range": "0.21 eV, 57% of their mean size (0.16 eV without RPBE)", "signs": "agree"}, "in_rev-vdW-DF2": {"bonded": "B to 3 Ni and 3 Si", "bonds_to_the_slab_Å": {"B1–Ni(s)": [1.92, 1.92, 1.94], "B1–Si(s)": [2.1, 2.51, 2.51]}, "bader_charge_e": -0.35, "work_function_eV": {"clean": 4.95, "with_it": 4.99}, "d_band_centre_of_the_bonded_atoms_when_clean_eV": -1.65, "largest_move_of_a_slab_atom_Å": 0.62, "wavenumbers_cm-1": "378 491 581", "poses_and_their_eV_above_it_on_the_structures_mesh": [["B to 3 Ni and 3 Si", 0.0], ["B to 4 Ni and 2 Si", 0.07], ["B to 3 Ni and 1 Si", 0.11]], "structure_Å": "B1 0.00 0.00 -0.15; Ni(s) 0.35 0.37 -2.02; Si(s) -1.44 -1.52 -0.03; Si(s) 2.47 -0.06 -0.58; Si(s) -0.19 2.46 -0.58; Ni(s) 0.83 -1.68 -0.59; Ni(s) -1.72 0.74 -0.59"}, "run_times": ["a search for a fragment's poses with the learned potential PET-MAD (73 atoms): 57 s on 16 vCPUs (AMD EPYC).", "relaxations with a learned potential, and not DFT (73 atoms): 4 s on one shared H100.", "rev-vdW-DF2 relaxation of a slab, 4 runs (72 to 73 atoms): 23 to 68 s each on 16 vCPUs (AMD EPYC).", "rev-vdW-DF2 single point on a slab, with a search for lower electronic states, 4 runs (72 to 73 atoms): 23 to 400 s each on 16 vCPUs (AMD EPYC, Intel Xeon).", "r²SCAN+rVV10 single point on a slab, with a search for lower electronic states, 2 runs (72 to 73 atoms): 119 to 201 s each on 16 vCPUs (AMD EPYC, Intel Xeon).", "optB88-vdW single point on a slab, with a search for lower electronic states, 2 runs (72 to 73 atoms): 31 to 99 s each on 16 vCPUs (AMD EPYC, Intel Xeon).", "RPBE single point on a slab, with a search for lower electronic states, 2 runs (72 to 73 atoms): 25 to 31 s each on 16 vCPUs (AMD EPYC).", "rev-vdW-DF2 force constants of an adsorbate by finite differences in the DFT code (73 atoms): 56 s on 16 vCPUs (AMD EPYC)."]}